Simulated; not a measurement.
{"series": "Sb through openings in monolayer 1T-SnS₂", "what_changes": "the opening", "about": "These values are gathered from the members' own records, and the series may have further members that aren't given here. A pair of members is compared in the methods that have both. The methods disagree on it if two put it in opposite orders, each by more than any stated margin, and it's otherwise too close to tell if one is within that margin. Signs are counted likewise. A percentage is null where the mean size is within the margin. Agreement between methods doesn't show that they're right.", "quantities": [{"quantity": "the barrier for one neutral atom to pass through, from where it lands on the upper face (0 where it falls into the opening; a low one can hide a deep trap, as it leaves out the energy to get away), in eV", "methods_and_checks": ["Plane-wave PAW DFT in our DFT code, on a neutral, free-standing sheet. r²SCAN+rVV10 (in TaS₂ and NbS₂, rev-vdW-DF2) relaxed the minima and paths, which the learned potential PET-MAD-S 1.6 proposed, and the other functionals are single points at its structures. The barriers are unchecked, as we found no measured one for a metal's passage through a known opening. Against related measurements, mostly on supported sheets or bulk crystals, r²SCAN+rVV10 missed two of our marks. Taking a top under the free atom's energy plus 0.3 eV as passable, it gave 4 of 5 reported outcomes (3 of them inferred with DFT's help), but not the only one that was blocked, Au at bilayer silica. For K on graphene it gave a binding 46% (0.46 eV) stronger, and a height just over 7% lower, than those on graphite, against marks of 25% and 7%. It met our marks on 6 bond lengths in graphene's holes (1.2% off on average; 4 are EXAFS fits of N-doped carbon powders) and on adatoms' sites and magnetism (5 of 6 right, but not Co's site). The search can miss a lower path or minimum. A second one, with other random starts and twice the effort, moved 5 of 58 random cases' barriers by over 0.1 eV: one down by 0.4 eV (53%), and four up by 8 to 14%. Another learned potential led DFT to a barrier over 0.1 eV lower in 2 of 27 (by 4 to 5%), and to such a deeper minimum in 1 of 28 (by 7% of its binding). Cells about twice as large moved 10 barriers by 0.05 eV on average (1.5% of their mean, but 45% of the smallest), and their binding energies by up to 7%, though the cases that depend most on the k-mesh weren't among them. In 4 cases VASP, on the same structures, differed by up to 0.02 eV in the barrier (at most 8%) and up to 0.13 eV in the binding energy (29% of that one)."], "members": [{"member": "no defect", "note": "The finer k-mesh moved r²SCAN+rVV10's binding energy from 1.16 to 0.83 eV, so it probably depends on the cell's size too. On that mesh the guest leaves a band partly filled, which at this coverage costs an energy that a lone atom wouldn't pay.", "r²SCAN+rVV10": 3.16, "HSE06+rVV10": 3.01, "rev-vdW-DF2": 2.81, "RPBE": 2.45}, {"member": "one S vacancy in the upper face", "r²SCAN+rVV10": 2.37, "HSE06+rVV10": 2.27, "rev-vdW-DF2": 1.94, "RPBE": 2.05}, {"member": "two S vacancies, one in each face and as close as they can be", "r²SCAN+rVV10": 1.95, "HSE06+rVV10": 1.9, "rev-vdW-DF2": 1.92, "RPBE": 1.93}], "agreement": {"margin": 0.1, "all methods": {"on_each_member's_sign": {"agree": 3, "disagree": 0}, "on_each_pair's_order": {"agree": 2, "disagree": 0, "too_close_to_tell": 1}}, "HSE06+rVV10 against r²SCAN+rVV10": {"on_each_member's_sign": {"agree": 3, "disagree": 0}, "on_each_pair's_order": {"agree": 3, "disagree": 0}, "mean_difference": -0.1, "mean_absolute_difference_as_percent_of_the_mean_size": 4.0, "mean_absolute_difference_in_changes_between_members_as_percent_of_their_mean_size": 8.3}, "rev-vdW-DF2 against r²SCAN+rVV10": {"on_each_member's_sign": {"agree": 3, "disagree": 0}, "on_each_pair's_order": {"agree": 2, "disagree": 0, "too_close_to_tell": 1}, "mean_difference": -0.27, "mean_absolute_difference_as_percent_of_the_mean_size": 10.8, "mean_absolute_difference_in_changes_between_members_as_percent_of_their_mean_size": 33.1}, "RPBE against r²SCAN+rVV10": {"on_each_member's_sign": {"agree": 3, "disagree": 0}, "on_each_pair's_order": {"agree": 3, "disagree": 0}, "mean_difference": -0.35, "mean_absolute_difference_as_percent_of_the_mean_size": 14.0, "mean_absolute_difference_in_changes_between_members_as_percent_of_their_mean_size": 57.0}}}, {"quantity": "the atom's binding energy in the deepest minimum that was found at the opening with the sheet's atoms in their places, from the free atom (positive where it binds), in eV", "methods_and_checks": ["Plane-wave PAW DFT in our DFT code, on a neutral, free-standing sheet. r²SCAN+rVV10 (in TaS₂ and NbS₂, rev-vdW-DF2) relaxed the minima and paths, which the learned potential PET-MAD-S 1.6 proposed, and the other functionals are single points at its structures. The barriers are unchecked, as we found no measured one for a metal's passage through a known opening. Against related measurements, mostly on supported sheets or bulk crystals, r²SCAN+rVV10 missed two of our marks. Taking a top under the free atom's energy plus 0.3 eV as passable, it gave 4 of 5 reported outcomes (3 of them inferred with DFT's help), but not the only one that was blocked, Au at bilayer silica. For K on graphene it gave a binding 46% (0.46 eV) stronger, and a height just over 7% lower, than those on graphite, against marks of 25% and 7%. It met our marks on 6 bond lengths in graphene's holes (1.2% off on average; 4 are EXAFS fits of N-doped carbon powders) and on adatoms' sites and magnetism (5 of 6 right, but not Co's site). The search can miss a lower path or minimum. A second one, with other random starts and twice the effort, moved 5 of 58 random cases' barriers by over 0.1 eV: one down by 0.4 eV (53%), and four up by 8 to 14%. Another learned potential led DFT to a barrier over 0.1 eV lower in 2 of 27 (by 4 to 5%), and to such a deeper minimum in 1 of 28 (by 7% of its binding). Cells about twice as large moved 10 barriers by 0.05 eV on average (1.5% of their mean, but 45% of the smallest), and their binding energies by up to 7%, though the cases that depend most on the k-mesh weren't among them. In 4 cases VASP, on the same structures, differed by up to 0.02 eV in the barrier (at most 8%) and up to 0.13 eV in the binding energy (29% of that one)."], "members": [{"member": "no defect", "note": "The finer k-mesh moved r²SCAN+rVV10's binding energy from 1.16 to 0.83 eV, so it probably depends on the cell's size too. On that mesh the guest leaves a band partly filled, which at this coverage costs an energy that a lone atom wouldn't pay.", "r²SCAN+rVV10": 0.83, "HSE06+rVV10": 0.94, "rev-vdW-DF2": 1.44, "RPBE": 0.51}, {"member": "one S vacancy in the upper face", "r²SCAN+rVV10": 2.47, "HSE06+rVV10": 2.57, "rev-vdW-DF2": 2.33, "RPBE": 1.52}, {"member": "two S vacancies, one in each face and as close as they can be", "r²SCAN+rVV10": 2.21, "HSE06+rVV10": 2.3, "rev-vdW-DF2": 2.49, "RPBE": 1.6}], "agreement": {"margin": 0.1, "all methods": {"on_each_member's_sign": {"agree": 3, "disagree": 0}, "on_each_pair's_order": {"agree": 2, "disagree": 1}}, "HSE06+rVV10 against r²SCAN+rVV10": {"on_each_member's_sign": {"agree": 3, "disagree": 0}, "on_each_pair's_order": {"agree": 3, "disagree": 0}, "mean_difference": 0.1, "mean_absolute_difference_as_percent_of_the_mean_size": 5.4, "mean_absolute_difference_in_changes_between_members_as_percent_of_their_mean_size": 1.2}, "rev-vdW-DF2 against r²SCAN+rVV10": {"on_each_member's_sign": {"agree": 3, "disagree": 0}, "on_each_pair's_order": {"agree": 2, "disagree": 1}, "mean_difference": 0.25, "mean_absolute_difference_as_percent_of_the_mean_size": 18.7, "mean_absolute_difference_in_changes_between_members_as_percent_of_their_mean_size": 45.7}, "RPBE against r²SCAN+rVV10": {"on_each_member's_sign": {"agree": 3, "disagree": 0}, "on_each_pair's_order": {"agree": 2, "disagree": 0, "too_close_to_tell": 1}, "mean_difference": -0.627, "mean_absolute_difference_as_percent_of_the_mean_size": 34.1, "mean_absolute_difference_in_changes_between_members_as_percent_of_their_mean_size": 38.4}}}]}